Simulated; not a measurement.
{"formula": "ScAl7N8", "space_group": "Cm", "property": "a dopant's or impurity's charge states, levels and formation energy", "of": {"defect": "Mn on Sc's site"}, "series": ["Guests on Sc's site in ScAl7N8 (Cm)", "Mn on Sc's site in different crystals"], "results": {"r²SCAN": {"method": {"name": "r²SCAN supercell at one k-point, searched from several starting structures in PBEsol, corrected for its size, and set against HSE06's band edges, with the energies of the states that are stable or nearly so from a larger supercell of 128 atoms", "program": "VASP 6.6.1 for the supercells and the alignment of the band edges, and our DFT code for the host's permittivities, gap in HSE06 and competing phases, with our own scripts for the search, the relaxations and the size correction", "known_error": "As it's run here, against 45 measured levels of 3d metals on a site (19 in Si or Ge), this method was 0.21 eV off on average, or 17% of the gap (101% at worst), and mostly too high, where guessing mid-gap is 24% off. Any that it didn't find in the gap (8) count as at its edge. That missed our pass mark, since it often mistook the change from one guest to another. As it's run here, 30 levels of 3d metals were 0.19 eV from measured ones on average, or 22% of their mean depth, and mostly too high. Any that it didn't find in the gap (1) count as at its edge. The tests of the method as it's run here weren't blind: the calculation, and our rules for which values count, were refined after results on those cases had been seen, though nothing was fitted to them. With earlier builds and no larger supercell, a blind test passed our mark on 28 levels of Ti to Cu, nearly all in tetrahedral semiconductors, whose depths were 0.18 eV from measured ones on average (21% of the mean depth), though both in gaps of over 3.5 eV were 0.8 eV too high. Formation energies were checked only for 8 interstitial 3d metals in Si, and were 0.43 eV (16%) from measured ones on average, and mostly too low.", "formation_energies": "They are VASP's, all raised by 0.04 eV, which is our DFT code's difference from it on single points at a charge of 0, each with its own elements. That is because VASP's PAW files here are lighter."}, "values": {"host_band_gap_in_HSE06_eV": 5.35, "stable_charges": [2, 1, 0, -1], "further_charges_may_be_stable": true, "transition_levels": [{"charges": "+2/+1", "above_valence_band_eV": 1.52, "below_conduction_band_eV": 3.83}, {"charges": "+1/0", "above_valence_band_eV": 2.12, "below_conduction_band_eV": 3.23}, {"charges": "0/-1", "above_valence_band_eV": 2.88, "below_conduction_band_eV": 2.47}], "formation_energy_with_fermi_level_at_valence_band_top_eV": {"+3": -2.61, "+2": -3.52, "+1": -2.01, "0": 0.11, "-1": 2.99, "-2": 9.05}, "formation_energy_with_fermi_level_in_mid_gap_eV": 0.11, "growth_for_these_energies": {"favours_the_defect": "most", "chemical_potentials_from_elements_at_0_K_eV": {"Mn": -0.43, "Sc": -3.33}, "in_equilibrium_with": ["the phases into which the crystal would decompose, in its place", "N₂ gas at 1000 K and 1 bar", "solid Mn₃N₂ from the Materials Project", "solid ScN from the Materials Project"]}, "unpaired_electrons": {"+2": 2, "+1": 3, "0": 4, "-1": 5}, "capture_of_a_carrier": {"charge_before": -1, "captures": "hole", "zero_phonon_line_eV": 2.88, "relaxation_energy_eV": 0.7, "mean_phonon_energy_meV": 76, "huang_rhys_factor": 9.3, "classical_barrier_to_nonradiative_capture_eV": 1.68, "emission_peak_if_radiative_eV": 2.17, "emission_width_at_300_K_eV": 0.57}}, "bader_charges": {"method": "Bader's partition of r²SCAN's density in our DFT code, on VASP's structures and spins, in units of e. They are usually much smaller than formal charges.", "by_the_cell's_charge": {"+2": {"guest": 1.69, "atom_that_it_replaces": 1.87, "nearest_neighbours": [{"element": "N", "count": 4, "mean_charge": -1.94, "in_the_perfect_crystal": -2.34}]}, "+1": {"guest": 1.63, "atom_that_it_replaces": 1.87, "nearest_neighbours": [{"element": "N", "count": 4, "mean_charge": -2.11, "in_the_perfect_crystal": -2.34}]}, "0": {"guest": 1.5, "atom_that_it_replaces": 1.87, "nearest_neighbours": [{"element": "N", "count": 4, "mean_charge": -2.26, "in_the_perfect_crystal": -2.34}]}, "−1": {"guest": 1.27, "atom_that_it_replaces": 1.87, "nearest_neighbours": [{"element": "N", "count": 4, "mean_charge": -2.38, "in_the_perfect_crystal": -2.34}]}}}, "second_code": {"method": "Our DFT code repeated the stable states in r²SCAN as single points on VASP's structures and spins, with its own PAW files and its own energies of the elements. It then searched each for a lower electronic state, with the spin free and the atoms held. The structures, the band edges, any change in a larger supercell and any hydrogen-like estimate are taken from the first calculation, so those aren't checked.", "levels_above_valence_band": {"(+2/+1)": {"VASP_eV": 1.52, "dft_eV": 1.56, "difference_as_percent_of_the_gap": 0.8}, "(+1/0)": {"VASP_eV": 2.12, "dft_eV": 2.15, "difference_as_percent_of_the_gap": 0.6}, "(0/−1)": {"VASP_eV": 2.88, "dft_eV": 2.91, "difference_as_percent_of_the_gap": 0.6}}, "formation_energy_from_the_elements_in_mid_gap": {"VASP_eV": 2.97, "dft_eV": 3.01, "difference_as_percent": 1.4}, "search_by_charge": {"+2": "It found no state more than 0.05 eV lower.", "+1": "It found no state more than 0.05 eV lower.", "0": "It found no state more than 0.05 eV lower.", "−1": "It found no state more than 0.05 eV lower."}}}, "HSE06": {"method": {"name": "HSE06 supercell at one k-point, with the atoms relaxed from where r²SCAN left them after a search in PBEsol, and corrected for its size, with r²SCAN's changes of energy in a larger supercell of 128 atoms", "program": "Our DFT code, after the semilocal runs in VASP 6.6.1, with our own scripts for the search, the relaxations and the size correction", "known_error": "As it's run here, against 45 measured levels of 3d metals on a site (19 in Si or Ge), this method was 0.18 eV off on average, or 16% of the gap (101% at worst), where guessing mid-gap is 24% off. Any that it didn't find in the gap (7) count as at its edge. That missed our pass mark, since it often mistook the change from one guest to another. As it's run here, 30 levels of 3d metals were 0.18 eV from measured ones on average, or 21% of their mean depth. Any that it didn't find in the gap (5) count as at its edge. The tests of the method as it's run here weren't blind: the calculation, and our rules for which values count, were refined after results on those cases had been seen, though nothing was fitted to them."}, "values": {"host_band_gap_eV": 5.35, "stable_charges": [2, 1, 0, -1], "transition_levels": [{"charges": "+2/+1", "above_valence_band_eV": 1.05, "below_conduction_band_eV": 4.29}, {"charges": "+1/0", "above_valence_band_eV": 1.64, "below_conduction_band_eV": 3.71}, {"charges": "0/-1", "above_valence_band_eV": 2.49, "below_conduction_band_eV": 2.85}], "capture_of_a_carrier": {"charge_before": 0, "captures": "electron", "zero_phonon_line_eV": 2.85, "relaxation_energy_eV": 0.84, "mean_phonon_energy_meV": 87, "huang_rhys_factor": 9.7, "classical_barrier_to_nonradiative_capture_eV": 1.2, "emission_peak_if_radiative_eV": 2.01, "emission_width_at_300_K_eV": 0.66}}}, "DD-RSH-CAM": {"method": {"name": "DD-RSH-CAM supercell at one k-point, with the atoms relaxed from where r²SCAN left them after a search in PBEsol, and corrected for its size, with r²SCAN's changes of energy in a larger supercell of 128 atoms", "program": "Our DFT code, after the semilocal runs in VASP 6.6.1, with our own scripts for the search, the relaxations and the size correction", "known_error": "As it's run here, against 42 measured levels of 3d metals on a site (19 in Si or Ge), this method was 0.23 eV off on average, or 19% of the gap (89% at worst), where guessing mid-gap is 24% off. Any that it didn't find in the gap (7) count as at its edge. That missed our pass mark, since it often mistook the change from one guest to another. It gave no value for 3 more. As it's run here, 27 levels of 3d metals were 0.44 eV from measured ones on average, or 51% of their mean depth. We count that as a miss. Any that it didn't find in the gap (7) count as at its edge. It gave no value for 3 more, which may be the harder ones. The tests of the method as it's run here weren't blind: the calculation, and our rules for which values count, were refined after results on those cases had been seen, though nothing was fitted to them."}, "values": {"host_band_gap_eV": 6.0, "stable_charges": [2, 1, 0, -1], "further_charges_may_be_stable": true, "transition_levels": [{"charges": "+2/+1", "above_valence_band_eV": 0.9, "below_conduction_band_eV": 5.1}, {"charges": "+1/0", "above_valence_band_eV": 1.55, "below_conduction_band_eV": 4.45}, {"charges": "0/-1", "above_valence_band_eV": 2.55, "below_conduction_band_eV": 3.45}], "capture_of_a_carrier": {"charge_before": 0, "captures": "electron", "zero_phonon_line_eV": 3.45, "relaxation_energy_eV": 0.91, "mean_phonon_energy_meV": 88, "huang_rhys_factor": 10.3, "classical_barrier_to_nonradiative_capture_eV": 1.77, "emission_peak_if_radiative_eV": 2.54, "emission_width_at_300_K_eV": 0.69}}}}, "agreement": "The functionals r²SCAN, HSE06 and DD-RSH-CAM agree that this defect can turn positive (a donor level) or negative (an acceptor level), and that it is stable at a charge of +2, +1, 0 and −1. A level counts here however deep it is, and needn't dope the crystal. Further charges may be stable in r²SCAN and DD-RSH-CAM. Of the levels that can be compared, (+1/0) differs most: r²SCAN, HSE06 and DD-RSH-CAM put it 40%, 31% and 26% of the way up their gaps, and differ by 14% of the gap. These results aren't independent: the hybrids start from r²SCAN's structures and spins, or from each other's, and try no other charge, and r²SCAN takes HSE06's band edges.", "formation_energy_from_the_elements_in_mid_gap": {"about": "The guest comes from its element at 0 K, and any atom that it replaces returns to its own, so no compound limits their chemical potentials. The Fermi level is in the middle of HSE06's gap, and each method has its own lowest charge there. The elements have r²SCAN's structures and magnetic orders in each method, but for weak moments and moves worth under 0.05 eV, and any change that r²SCAN found in a larger supercell is added in each. Unless it's noted otherwise, the r²SCAN and rev-vdW-DF2 values are VASP's, shifted by our DFT code's difference from it on single points in r²SCAN. The HSE06 value comes from the same code and supercells as its levels, with no dispersion forces. The rev-vdW-DF2 value comes from single points in VASP on r²SCAN's structures and spins, at each charge within 0.5 eV of the lowest in r²SCAN. HSE06's and rev-vdW-DF2's formation energies haven't been checked against measurements. The charge in mid-gap is 0 in r²SCAN, −1 in HSE06, 0 in rev-vdW-DF2. HSE06's value rests on elemental Mn and Sc, and a hybrid is poorly suited to a magnetic metal.", "r²SCAN": {"program": "VASP, shifted towards our DFT code", "charge": 0, "energy_eV": 3.01}, "HSE06": {"program": "our DFT code", "charge": -1, "energy_eV": 2.69, "by_charge_with_fermi_level_at_valence_band_top_eV": {"+2": 0.18, "+1": 1.24, "0": 2.87, "−1": 5.37}}, "rev-vdW-DF2": {"program": "VASP, shifted towards our DFT code", "charge": 0, "energy_eV": 3.35}, "agreement": {"on_the_sign": "they agree", "spread_eV": 0.66, "spread_as_percent_of_the_mean_size": 22}}, "explaining_quantities": {"about": "These are for the first supercell, and the charges that came out stable, except those whose energy is only an estimate. Each functional relaxes from the last one's structure, and stops once it's predicted to gain under 8 meV more (16 in r²SCAN, after its first step), so distances may be a few hundredths of an Å off its own minimum, or still the last one's. One k-point can split bonds that should be equal, by as much as 6% for a soft centre in a narrow gap, and so a splitting of that size doesn't show a real distortion. A guest's move off its site may be false too. Orbitals are Kohn–Sham ones at the supercell's one k-point, which misses the band edges, and count from that functional's own valence-band top with no correction for the cell's charge, so they aren't transition levels. The nearest atoms needn't all be bonded.", "host_band_edges_on_r²SCAN's_structure_with_the_mean_potentials_aligned": {"r²SCAN": {"valence_band_top_eV": 0.0, "conduction_band_bottom_eV": 4.67}, "HSE06": {"valence_band_top_eV": -0.62, "conduction_band_bottom_eV": 4.72}}, "host_static_permittivity_in_r²SCAN_principal_values": [8.4, 8.5, 10.1], "r²SCAN": {"moments_and_shares": "within VASP's atomic spheres", "nearest_atoms_of_the_replaced_atom_Å": {"N": [2.03, 2.03, 2.04, 2.07]}, "by_charge": {"+2": {"nearest_atoms_Å": {"N": [1.81, 1.81, 1.81, 1.82]}, "guest_off_its_site_Å": 0.03, "largest_move_of_a_host_atom_Å": 0.24, "the_cell's_moment_μB": 2, "moment_on_the_guest_μB": 1.97, "highest_filled_orbital": {"eV": -0.02, "percent_on_the_guest": 8}, "lowest_empty_orbital": {"eV": 1.81, "percent_on_the_guest": 61}}, "+1": {"no_atom_moved_in_this_functional": true, "nearest_atoms_Å": {"N": [1.87, 1.87, 1.88, 1.9]}, "guest_off_its_site_Å": 0.02, "largest_move_of_a_host_atom_Å": 0.18, "the_cell's_moment_μB": 3, "moment_on_the_guest_μB": 2.77, "highest_filled_orbital": {"eV": 1.28, "percent_on_the_guest": 56}, "lowest_empty_orbital": {"eV": 1.95, "percent_on_the_guest": 61}}, "0": {"no_atom_moved_in_this_functional": true, "nearest_atoms_Å": {"N": [1.91, 1.96, 1.96, 1.97]}, "guest_off_its_site_Å": 0.04, "largest_move_of_a_host_atom_Å": 0.12, "the_cell's_moment_μB": 4, "moment_on_the_guest_μB": 3.53, "highest_filled_orbital": {"eV": 1.66, "percent_on_the_guest": 59}, "lowest_empty_orbital": {"eV": 2.2, "percent_on_the_guest": 65}}, "-1": {"nearest_atoms_Å": {"N": [2.04, 2.04, 2.04, 2.06]}, "guest_off_its_site_Å": 0.07, "largest_move_of_a_host_atom_Å": 0.06, "the_cell's_moment_μB": 5, "moment_on_the_guest_μB": 4.25, "highest_filled_orbital": {"eV": 2.09, "percent_on_the_guest": 67}, "lowest_empty_orbital": {"eV": 5.26, "percent_on_the_guest": 22}}}}, "HSE06": {"moments_and_shares": "Hirshfeld's and Voronoi's, in our DFT code", "nearest_atoms_of_the_replaced_atom_Å": {"N": [2.02, 2.02, 2.03, 2.07]}, "by_charge": {"+2": {"nearest_atoms_Å": {"N": [1.79, 1.79, 1.79, 1.81]}, "guest_off_its_site_Å": 0.04, "largest_move_of_a_host_atom_Å": 0.25, "the_cell's_moment_μB": 2, "moment_on_the_guest_μB": 2.05, "highest_filled_orbital": {"eV": -0.08, "percent_on_the_guest": 1}, "lowest_empty_orbital": {"eV": 2.72, "percent_on_the_guest": 45}}, "+1": {"nearest_atoms_Å": {"N": [1.86, 1.87, 1.87, 1.9]}, "guest_off_its_site_Å": 0.02, "largest_move_of_a_host_atom_Å": 0.18, "the_cell's_moment_μB": 3, "moment_on_the_guest_μB": 2.88, "highest_filled_orbital": {"eV": 0.82, "percent_on_the_guest": 30}, "lowest_empty_orbital": {"eV": 2.79, "percent_on_the_guest": 46}}, "0": {"nearest_atoms_Å": {"N": [1.91, 1.98, 1.98, 1.98]}, "guest_off_its_site_Å": 0.04, "largest_move_of_a_host_atom_Å": 0.12, "the_cell's_moment_μB": 4, "moment_on_the_guest_μB": 3.6, "highest_filled_orbital": {"eV": 1.12, "percent_on_the_guest": 32}, "lowest_empty_orbital": {"eV": 3.13, "percent_on_the_guest": 51}}, "-1": {"nearest_atoms_Å": {"N": [2.04, 2.04, 2.05, 2.07]}, "guest_off_its_site_Å": 0.07, "largest_move_of_a_host_atom_Å": 0.07, "the_cell's_moment_μB": 5, "moment_on_the_guest_μB": 4.33, "highest_filled_orbital": {"eV": 1.63, "percent_on_the_guest": 42}, "lowest_empty_orbital": {"eV": 6.18, "percent_on_the_guest": 5}}}}, "DD-RSH-CAM": {"moments_and_shares": "Hirshfeld's and Voronoi's, in our DFT code", "nearest_atoms_of_the_replaced_atom_Å": {"N": [2.02, 2.02, 2.03, 2.07]}, "by_charge": {"+3": {"is_settled": false, "nearest_atoms_Å": {"N": [1.87, 1.87, 1.87, 1.88]}, "guest_off_its_site_Å": 0.02, "largest_move_of_a_host_atom_Å": 0.17, "the_cell's_moment_μB": 1, "moment_on_the_guest_μB": 3.31, "highest_filled_orbital": {"eV": 0.03, "percent_on_the_guest": 0}, "lowest_empty_orbital": {"eV": 2.34, "percent_on_the_guest": 0}}, "+2": {"nearest_atoms_Å": {"N": [1.87, 1.87, 1.87, 1.88]}, "guest_off_its_site_Å": 0.03, "largest_move_of_a_host_atom_Å": 0.17, "the_cell's_moment_μB": 2, "moment_on_the_guest_μB": 3.31, "highest_filled_orbital": {"eV": -0.11, "percent_on_the_guest": 0}, "lowest_empty_orbital": {"eV": 2.76, "percent_on_the_guest": 27}}, "+1": {"nearest_atoms_Å": {"N": [1.9, 1.9, 1.92, 1.95]}, "guest_off_its_site_Å": 0.02, "largest_move_of_a_host_atom_Å": 0.14, "the_cell's_moment_μB": 3, "moment_on_the_guest_μB": 3.54, "highest_filled_orbital": {"eV": 0.41, "percent_on_the_guest": 16}, "lowest_empty_orbital": {"eV": 3.16, "percent_on_the_guest": 34}}, "0": {"nearest_atoms_Å": {"N": [1.91, 1.99, 1.99, 2.0]}, "guest_off_its_site_Å": 0.04, "largest_move_of_a_host_atom_Å": 0.11, "the_cell's_moment_μB": 4, "moment_on_the_guest_μB": 3.83, "highest_filled_orbital": {"eV": 0.68, "percent_on_the_guest": 18}, "lowest_empty_orbital": {"eV": 3.93, "percent_on_the_guest": 49}}, "-1": {"nearest_atoms_Å": {"N": [2.06, 2.06, 2.07, 2.09]}, "guest_off_its_site_Å": 0.06, "largest_move_of_a_host_atom_Å": 0.08, "the_cell's_moment_μB": 5, "moment_on_the_guest_μB": 4.49, "highest_filled_orbital": {"eV": 1.17, "percent_on_the_guest": 26}, "lowest_empty_orbital": {"eV": 7.04, "percent_on_the_guest": 1}}}}}, "structure": {"host": {"relaxed_in": "r²SCAN", "relaxed_by": "our DFT code", "cell": {"a": 10.037, "b": 6.322, "c": 7.426, "beta": 132.42}, "sites": [["Sc", "2a", 0, 0, 0], ["Al", "2a", 0.0914, 0, 0.6677], ["Al", "2a", 0.5068, 0, 0.0055], ["Al", "2a", 0.5827, 0, 0.6645], ["Al", "4b", 0.2545, 0.253, 0.5017], ["Al", "4b", 0.3413, 0.2476, 0.1728], ["N", "2a", 0.2063, 0, 1.0004], ["N", "2a", 0.2828, 0, 0.6684], ["N", "2a", 0.7005, 0, 0.0034], ["N", "2a", 0.7621, 0, 0.6476], ["N", "4b", 0.0329, 0.2643, 0.1804], ["N", "4b", 0.4455, 0.2523, 0.5034]], "starting_structure": "an ordered model of a disordered alloy, made by putting other elements into a structure from the Materials Project or the Crystallography Open Database and relaxing it with the learned potential PET-OMat"}, "defect_in_r²SCAN": {"supercell_vectors_Å": [[-5.012, 6.322, 5.48], [5.012, 6.322, -5.48], [-5.026, 6.322, -5.484]], "the_16_nearest_atoms_from_the_guest_by_charge_Å": {"+2": [["N", -0.55, 1.49, 0.87], ["N", -0.55, -1.49, 0.87], ["N", -0.58, 0.0, -1.71], ["N", 1.82, 0.0, -0.01], ["Al", 2.48, -1.61, 0.95], ["Al", 2.48, 1.61, 0.95], ["Al", -2.54, -1.55, 0.91], ["Al", -2.54, 1.55, 0.91], ["N", -3.13, 0.0, 0.0], ["Al", 2.52, 0.0, -1.88], ["Al", 0.03, -1.6, -2.71], ["Al", 0.03, 1.6, -2.71], ["Al", -2.58, 0.0, -1.8], ["Al", 0.04, -3.16, -0.03], ["Al", 0.04, 3.16, -0.03], ["Al", 0.03, 1.55, 2.76]], "+1": [["N", -0.54, -1.51, 0.96], ["N", -0.54, 1.51, 0.97], ["N", 1.88, 0.0, -0.01], ["N", -0.56, -0.01, -1.81], ["Al", -2.48, 1.55, 0.95], ["N", -3.08, 0.0, 0.02], ["Al", -2.49, -1.56, 0.94], ["Al", -2.51, 0.0, -1.8], ["Al", 2.5, 1.58, 0.97], ["Al", 2.5, -1.58, 0.97], ["Al", 0.03, 1.57, -2.7], ["Al", 0.03, 3.13, 0.02], ["Al", 2.53, 0.0, -1.85], ["Al", 0.03, -3.13, 0.01], ["Al", 0.03, -1.58, -2.71], ["Al", 0.03, -1.56, 2.78]], "0": [["N", 1.91, 0.0, 0.01], ["N", -0.57, 1.61, 0.96], ["N", -0.62, 0.0, -1.86], ["N", -0.57, -1.62, 0.96], ["Al", -2.47, -1.57, 0.94], ["Al", -2.47, 1.57, 0.94], ["Al", 2.47, 1.57, 0.96], ["Al", 2.47, -1.57, 0.96], ["N", -3.09, 0.0, 0.02], ["Al", 2.5, 0.0, -1.83], ["Al", -2.52, 0.0, -1.81], ["Al", -0.01, -1.56, -2.7], ["Al", -0.01, 1.56, -2.7], ["Al", 0.0, -3.14, 0.02], ["Al", 0.0, 3.14, 0.02], ["Al", 0.0, 1.58, 2.75]], "-1": [["N", -0.7, 0.0, -1.92], ["N", -0.65, 1.66, 1.0], ["N", -0.65, -1.66, 1.0], ["N", 2.06, 0.0, 0.01], ["Al", 2.48, 1.56, 0.95], ["Al", 2.48, -1.56, 0.95], ["Al", 2.5, 0.0, -1.8], ["Al", -2.51, -1.57, 0.94], ["Al", -2.51, 1.57, 0.94], ["Al", -0.04, -1.55, -2.69], ["Al", -0.04, 1.55, -2.69], ["Al", -0.04, 3.13, 0.04], ["Al", -0.04, -3.13, 0.04], ["Al", -2.56, 0.0, -1.81], ["N", -3.15, 0.0, 0.02], ["Al", -0.04, 1.59, 2.73]]}}}, "notes": {"on all the methods": ["Charges from +4 to −4 were calculated, in a supercell of 64 atoms whose images lie 9.8 Å apart. There, at one mean-value k-point, away from Γ, VASP relaxed 83 defect structures with PBEsol, and then, with r²SCAN, the best at each charge that the defect held. A relaxation stops, often at its first step in the second functional, once it is predicted to gain under 4 meV more in the first or 8 meV in the second (16 after its first step), and that gain is counted. One that runs out of steps may have up to 50 meV left. The size correction (after Kumagai and Oba) uses a static permittivity of 8.4 to 10.1 by axis. Of the structures in PBEsol, 16 began from random distortions, at charges of +2, +1, 0 and −1. Where PBEsol left other forms near the best there, the lowest few were relaxed in r²SCAN too. Last, seven in PBEsol began from the best structure of a nearby charge. That stage found no clearly lower state that is counted.", "Only the nearest neighbours are listed, so longer bonds may be left out.", "Every value leaves out spin–orbit coupling, which in r²SCAN hardly changes the host's gap.", "The host was relaxed with its symmetry kept. On a coarser k-mesh that both codes took, VASP's gap with the supercell's PAW files differs from our DFT code's in HSE06 by −0.011 eV (−0.2%), and in DD-RSH-CAM by −0.051 eV (−0.8%). The conduction-band bottom is set by our DFT code's gap, so depths below it from VASP's cells would change by as much against VASP's own.", "DD-RSH-CAM's share of exact exchange comes from the electronic permittivity in r²SCAN, and wasn't made self-consistent. Fitted to the screening in the random-phase approximation on r²SCAN's bands, its inverse range is 1.42 Å⁻¹.", "The search can still miss a lower structure. In 91 settled defects of a random sample, twelve further random starting structures at each charge that they held lowered the least energy at some Fermi level by over 0.1 eV in 11, in r²SCAN's first supercell. The median of those falls was 0.4 eV (17% of the gap), and the largest 1.9 eV. Counting unstable charges too, 27 of 424 states fell by over 0.1 eV. This record's values include no such further random structures.", "To scale any error here, 0.1 eV is 1.9% of this crystal's gap in HSE06. The tests and other runs of ours that the methods' notes cite mostly used earlier builds of the programs."], "on r²SCAN": ["Aligned by the mean electrostatic potential, HSE06's valence-band top lies 0.62 eV below r²SCAN's, and its conduction-band bottom 0.05 eV above r²SCAN's, whose gap is 4.67 eV with the supercell's settings. Unless it is said below, a deep level stays put while those edges move, so its depth changes by that edge's shift.", "With r²SCAN, VASP also relaxed the states that are stable or nearly so in a larger supercell, of 128 atoms whose images lie 11.9 Å apart, and corrected them likewise. That changed their energies by +0.01 eV at +2, +0.01 eV at +1, −0.02 eV at 0 and −0.03 eV at −1. The results include those changes, while the structures and the relaxation that follows a capture are the first cell's. Any other charge takes the change of the nearest one that was repeated. Counting from the valence-band top, the first cell alone gave (+2/+1) at 1.52 eV; (+1/0) at 2.14 eV; (0/−1) at 2.89 eV.", "At a charge of +2, with two unpaired electrons and 91% of the atoms' spin on one Mn, it has 4 N at 1.81 Å, where Sc had 4 N at 2.02 to 2.07 Å. At a charge of +1, with three unpaired electrons and 93% of the atoms' spin on one Mn, it has 4 N at 1.87 to 1.90 Å, where Sc had 4 N at 2.02 to 2.07 Å. At a charge of 0, with four unpaired electrons and 93% of the atoms' spin on one Mn, it has 4 N at 1.91 to 1.97 Å, where Sc had 4 N at 2.02 to 2.07 Å. At a charge of −1, with five unpaired electrons and 95% of the atoms' spin on one Mn, it has 4 N at 2.05 Å, where Sc had 4 N at 2.02 to 2.07 Å.", "These energies put the crystal 84 meV per atom above its competing phases of other formulas, so it is taken as level with them, which narrows the chemical potentials' range or fixes them.", "At a charge of −1 the defect can capture a hole from the valence-band top, which frees 2.88 eV. The atoms then move, by 1.0 amu^½ Å in mass-weighted distance, and give 0.70 eV to phonons, so the emission peaks at 2.17 eV. Of that relaxation, 0.23 eV is the correction for the cell's size, mostly for the ions' polarisation beyond it. The motion and its forces are only those within the cell. By the forces that set off that motion, the phonons' mean energy is 76 meV, and so the Huang–Rhys factor is 9.3. That makes the band 0.54 eV wide at half its height in the cold, and 0.57 eV at 300 K. The two states' parabolas cross 1.7 eV up, which is the classical barrier to capture without light. Any error in HSE06's gap passes into these energies. Stiff modes rule the phonons' mean energy, so the Huang–Rhys factor is a lower bound. This isn't the light of a transition within Mn's own d or f shells, which wasn't calculated. The hole is taken from its band's edge, though by this method it first traps itself in this crystal, by 0.40 eV, which would lower the zero-phonon line by as much. In our tests of an earlier version of this method in GaN, emission peaks were 0.15 to 0.9 eV too low, or 4 to 26% of its gap.", "Where Mn has a partly filled d or f shell, its levels are less sure, since r²SCAN misplaces such a shell. At a charge of +4 a state with four unpaired electrons lay lowest in PBEsol, but had some of its charge in a band. So the one that was kept, with no unpaired electrons, may be an excited state, and that charge more stable than it seems.", "With the Fermi level at the valence-band top, the formation energy is −2.42 eV at a charge of +4, 15.71 eV at −3 and 22.60 eV at −4. By these runs those charges are never stable, and in a larger cell the defect may not keep them.", "N₂ is taken as no richer than at 1000 K and 1 bar, and all else is at 0 K. With the Fermi level less than 2.01 eV above the valence-band top, or less than 2.36 eV below the conduction-band bottom, its energy is below zero, so it would form until it had pushed the Fermi level back. No growth is in equilibrium with so unstable a crystal. ", "At a charge of +3, where it isn't stable, the last carriers may be the band's own, which only so small a cell holds near the defect. The size correction reaches 1.9 eV in the first supercell, so the energy at a charge of +3 is less sure. HSE06 often makes so wide a gap too narrow, by a few tenths of an eV or, in the widest, by over 2 eV, so levels may lie further from one edge or both than is given, and one just inside the true gap may be missed. The edges' error also passes into the formation energies of charged states, and of those with a shallow or localised carrier.", "The chemical potentials rest on energies at 0 K in r²SCAN, by our DFT code, of the elements, the host and any competing phases, each relaxed within its symmetry and searched for lower magnetic states in small cells. Those phases were picked from lists of known and predicted crystals by earlier calculations and learned potentials' estimates, so one may have been missed. Unmeasured cells that seem to be only the host with a little of the guest weren't counted."], "on HSE06": ["Our DFT code then relaxed the perfect cell and eleven of the defect's structures in HSE06, on the same lattice. The perfect cell's atoms moved by up to 0.01 Å, which gained 0.01 eV, and the defect's structures were given the same moves beforehand. The valence-band top and the gap of 5.35 eV are HSE06's by our DFT code for the crystal's own cell, whose atoms were relaxed likewise, but on a k-mesh and with its symmetry kept. That hardly changed the gap.", "At each structure's end our DFT code searched for a lower electronic state, with the net spin free. The atoms were held in that search, so it can miss a state that is lower only once they have moved. At a charge of +4 the state that counts is that search's, with opposed moments and no net spin, and lies 0.03 eV below the state with four unpaired electrons from which the search began, which is part of its gain on relaxing.", "With r²SCAN, VASP also relaxed the states that are stable or nearly so in a larger supercell, of 128 atoms whose images lie 11.9 Å apart, and corrected them likewise. That changed their energies by +0.01 eV at +2, +0.01 eV at +1, −0.02 eV at 0 and −0.03 eV at −1. HSE06 wasn't run in that cell, and its energies at those charges are given the same changes. Any other charge takes the change of the nearest one that was repeated.", "As the Fermi level rises through the gap, the defect's charge goes from +2 to +1, then 0, then −1. (+2/+1) lies 1.05 eV above the valence-band top and 4.29 eV below the conduction-band bottom. (+1/0) lies 1.64 eV above the valence-band top and 3.71 eV below the conduction-band bottom. (0/−1) lies 2.49 eV above the valence-band top and 2.85 eV below the conduction-band bottom.", "Counting from the valence-band top, the study from r²SCAN's energies, in the same gap, has (+2/+1) at 1.52 eV; (+1/0) at 2.12 eV; (0/−1) at 2.88 eV.", "At a charge of +2, with two unpaired electrons and 90% of the atoms' spin on one Mn, it has 4 N at 1.80 Å, where Sc had 4 N at 2.02 to 2.06 Å. At a charge of +1, with three unpaired electrons and 90% of the atoms' spin on one Mn, it has 4 N at 1.86 to 1.90 Å, where Sc had 4 N at 2.02 to 2.06 Å. At a charge of 0, with four unpaired electrons and 88% of the atoms' spin on one Mn, it has 4 N at 1.91 to 1.98 Å, where Sc had 4 N at 2.02 to 2.06 Å. At a charge of −1, with five unpaired electrons and 87% of the atoms' spin on one Mn, it has 4 N at 2.04 to 2.07 Å, where Sc had 4 N at 2.02 to 2.06 Å.", "The defect's own relaxation in HSE06 gained 0.39 eV at +4, 0.25 eV at +3, 0.01 eV at +2, 0.01 eV at +1, 0.01 eV at 0, 0.01 eV at −1, 0.01 eV at −2, 0.36 eV at −3 and 0.01 eV at −4.", "At a charge of 0 the defect can capture an electron from the conduction-band bottom, which frees 2.85 eV. The atoms then move, by 1.1 amu^½ Å in mass-weighted distance, and give 0.84 eV to phonons, so the emission peaks at 2.01 eV. Of that relaxation, 0.26 eV is the correction for the cell's size, mostly for the ions' polarisation beyond it. The motion and its forces are only those within the cell. By the forces that set off that motion, the phonons' mean energy is 87 meV, and so the Huang–Rhys factor is 9.7. That makes the band 0.64 eV wide at half its height in the cold, and 0.66 eV at 300 K. The two states' parabolas cross 1.2 eV up, which is the classical barrier to capture without light. Any error in HSE06's gap passes into these energies. Stiff modes rule the phonons' mean energy, so the Huang–Rhys factor is a lower bound. This isn't the light of a transition within Mn's own d or f shells, which wasn't calculated. This hybrid's light, as it's calculated here, wasn't checked against measurement.", "Where Mn has a partly filled d or f shell, its levels are less sure, since its starting structures and spins come from semilocal functionals, and a hybrid too can misplace such a shell.", "HSE06 often makes so wide a gap too narrow, by a few tenths of an eV or, in the widest, by over 2 eV, so levels may lie further from one edge or both than is given, and one just inside the true gap may be missed."], "on DD-RSH-CAM": ["Our DFT code then relaxed the perfect cell and eleven of the defect's structures in DD-RSH-CAM, on the same lattice. The perfect cell's atoms moved by up to 0.01 Å, which gained 0.01 eV, and the defect's structures were given the same moves beforehand. The valence-band top and the gap of 6.00 eV are DD-RSH-CAM's by our DFT code for the crystal's own cell, whose atoms were relaxed likewise, but on a k-mesh and with its symmetry kept. That hardly changed the gap. DD-RSH-CAM's share of exact exchange falls from 100% at short range to 22% at long range, which is the inverse of the crystal's electronic permittivity, and is half way between at 0.3 Å.", "At a charge of +3 the last holes include some on the host's atoms, up to 6.2 Å from the guest. Their level of 0.51 eV is hardly deeper, if at all, than that of a hole in the perfect crystal, which we estimate at 0.70 eV. So that charge isn't counted. Whether a charge more positive than +2 is stable isn't known.", "At each structure's end our DFT code searched for a lower electronic state, with the net spin free. The atoms were held in that search, so it can miss a state that is lower only once they have moved. At a charge of +4 the state that counts is that search's, with opposed moments and no net spin, and lies 0.11 eV below the state with four unpaired electrons from which the search began, which is part of its gain on relaxing.", "With r²SCAN, VASP also relaxed the states that are stable or nearly so in a larger supercell, of 128 atoms whose images lie 11.9 Å apart, and corrected them likewise. That changed their energies by +0.01 eV at +2, +0.01 eV at +1, −0.02 eV at 0 and −0.03 eV at −1. DD-RSH-CAM wasn't run in that cell, and its energies at those charges are given the same changes. Any other charge takes the change of the nearest one that was repeated.", "As the Fermi level rises through the gap, the defect's charge seems to go from +3 to +2, then +1, then 0, then −1. (+3/+2) isn't settled, and came out 0.51 eV above the valence-band top and 5.49 eV below the conduction-band bottom. (+2/+1) lies 0.90 eV above the valence-band top and 5.10 eV below the conduction-band bottom. (+1/0) lies 1.55 eV above the valence-band top and 4.45 eV below the conduction-band bottom. (0/−1) lies 2.55 eV above the valence-band top and 3.45 eV below the conduction-band bottom.", "Counting from the valence-band top, the study from r²SCAN's energies, in HSE06's gap of 5.3 eV, has (+2/+1) at 1.52 eV; (+1/0) at 2.12 eV; (0/−1) at 2.88 eV. That puts (+2/+1) 3.83 eV, (+1/0) 3.23 eV and (0/−1) 2.47 eV below HSE06's conduction-band bottom.", "At a charge of +3, with one unpaired electron and 59% of the atoms' spin on one Mn, it has 4 N at 1.87 Å, where Sc had 4 N at 2.02 to 2.06 Å. At a charge of +2, with two unpaired electrons and 71% of the atoms' spin on one Mn, it has 4 N at 1.87 Å, where Sc had 4 N at 2.02 to 2.06 Å. At a charge of +1, with three unpaired electrons and 82% of the atoms' spin on one Mn, it has 4 N at 1.90 to 1.95 Å, where Sc had 4 N at 2.02 to 2.06 Å. At a charge of 0, with four unpaired electrons and 90% of the atoms' spin on one Mn, it has 4 N at 1.91 to 2.00 Å, where Sc had 4 N at 2.02 to 2.06 Å. At a charge of −1, with five unpaired electrons and 90% of the atoms' spin on one Mn, it has 4 N at 2.06 to 2.09 Å, where Sc had 4 N at 2.02 to 2.06 Å.", "The defect's own relaxation in DD-RSH-CAM gained 0.70 eV at +4, 0.70 eV at +3, 0.09 eV at +2, 0.07 eV at +1, 0.03 eV at 0, 0.03 eV at −1, 0.06 eV at −2, 0.52 eV at −3 and 0.24 eV at −4.", "At a charge of 0 the defect can capture an electron from the conduction-band bottom, which frees 3.45 eV. The atoms then move, by 1.1 amu^½ Å in mass-weighted distance, and give 0.91 eV to phonons, so the emission peaks at 2.54 eV. Of that relaxation, 0.26 eV is the correction for the cell's size, mostly for the ions' polarisation beyond it. The motion and its forces are only those within the cell. By the forces that set off that motion, the phonons' mean energy is 88 meV, and so the Huang–Rhys factor is 10. That makes the band 0.67 eV wide at half its height in the cold, and 0.69 eV at 300 K. The two states' parabolas cross 1.8 eV up, which is the classical barrier to capture without light. Any error in DD-RSH-CAM's gap passes into these energies. Stiff modes rule the phonons' mean energy, so the Huang–Rhys factor is a lower bound. This isn't the light of a transition within Mn's own d or f shells, which wasn't calculated. This hybrid's light, as it's calculated here, wasn't checked against measurement.", "Where Mn has a partly filled d or f shell, its levels are less sure, since its starting structures and spins come from semilocal functionals, and a hybrid too can misplace such a shell.", "The search can miss holes that are trapped on separate anions, and the hybrid was given a further start for them only where its notes say so, on one choice of atoms. So a state with several holes may lie lower than any here, by some tenths of an eV or more, which would move or add levels on the valence band's side."]}, "run_times": ["HSE06 single point, with a search for lower states, in our DFT code, 2 runs (64 atoms): 113 to 143 s each on 8 vCPUs (AMD EPYC).", "HSE06 relaxation, with a search for lower states, in our DFT code, 12 runs (64 atoms): 65 to 840 s each on 8 vCPUs (AMD EPYC, Intel Xeon).", "HSE06 band edges of the host in our DFT code (16 atoms): 15 s on 16 vCPUs (AMD EPYC).", "HSE06 relaxation of the host's own cell in our DFT code (16 atoms): 73 s on 8 vCPUs (Intel Xeon).", "HSE06 band edges of the host in our DFT code (16 atoms): 43 s on 8 vCPUs (AMD EPYC).", "DD-RSH-CAM single point, with a search for lower states, in our DFT code, 2 runs (64 atoms): 198 to 199 s each on 8 vCPUs (AMD EPYC).", "DD-RSH-CAM relaxation, with a search for lower states, in our DFT code, 13 runs (64 atoms): 95 to 1,611 s each on 8 vCPUs (AMD EPYC, Intel Xeon).", "DD-RSH-CAM band edges of the host in our DFT code (16 atoms): 23 s on 16 vCPUs (AMD EPYC).", "DD-RSH-CAM relaxation of the host's own cell in our DFT code (16 atoms): 127 s on 8 vCPUs (Intel Xeon).", "DD-RSH-CAM band edges of the host in our DFT code (16 atoms): 192 s on 8 vCPUs (Intel Xeon).", "HSE06 single point of a reference in our DFT code, 2 runs (2 to 29 atoms): 32 to 1,140 s each on 8 vCPUs (AMD EPYC).", "r²SCAN single point, with a search for lower states, in our DFT code, 5 runs (64 atoms): 20 to 114 s each on 8 vCPUs (AMD EPYC, Intel Xeon).", "r²SCAN single point of a reference in our DFT code, 2 runs (2 to 29 atoms): 8 to 81 s each on 8 vCPUs (AMD EPYC)."]}